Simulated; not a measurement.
{"formula": "ZnSnAs2", "space_group": "I-42d", "property": "formation and cohesive energy", "units": {"formation energy": "eV per atom", "cohesive energy": "eV per atom"}, "notes": ["The measured volume is a single paper's, mostly at room temperature, and other papers' can differ from it by 1 or 2%.", "These energies are for 0 K, without zero-point motion, and without spin–orbit coupling unless their method names it.", "The starting structure is a measured one from the Crystallography Open Database, with 8 atoms in the primitive cell.", "A method without structure_from relaxed the crystal itself. Its time sums all of its runs on this crystal, with any search of magnetic orders. A method with structure_from starts from that ground state, whose runs its time leaves out, and so does one with relaxed_again_from, which then relaxes the crystal by its own method. Runs on elements and free atoms, which many crystals share, are mostly left out too. Machines differ, so like runs' times can differ severalfold. K-points are counted before symmetry."], "calculated": {"the local density approximation": [{"method": "LDA", "program": "our DFT code", "notes": ["Its PAW files were made for PBE, and in tests two programs' LDA formation energies typically differed by 0.01 eV per atom, and by 0.02 in oxides."], "values": {"formation energy": -0.146}, "volume_above_measured_percent": -3.0, "vCPU_hours": 0.28, "longest_run": "Our DFT code, LDA relaxation (8 atoms, 200 k-points, 4 steps): 43 s on 4 vCPUs (Intel Xeon)"}], "GGAs": [{"method": "AM05", "program": "VASP 6.6.1", "values": {"formation energy": -0.162}, "volume_above_measured_percent": 0.5}, {"method": "BLYP", "program": "our DFT code", "values": {"formation energy": -0.204}, "volume_above_measured_percent": 11.8, "vCPU_hours": 0.32, "longest_run": "Our DFT code, BLYP relaxation (8 atoms, 200 k-points, 6 steps): 59 s on 4 vCPUs (Intel Xeon)"}, {"method": "PBE", "program": "VASP 6.6.1", "values": {"formation energy": -0.193}, "volume_above_measured_percent": 5.1}, {"method": "PBE", "program": "our DFT code", "values": {"formation energy": -0.191}, "volume_above_measured_percent": 4.9, "vCPU_hours": 0.37, "longest_run": "Our DFT code, PBE single point with band energies (8 atoms, 200 k-points, bands at 112 k-points): 56 s on 4 vCPUs (Intel Xeon)"}, {"method": "PBEsol", "program": "our DFT code", "values": {"formation energy": -0.146}, "volume_above_measured_percent": -0.1, "vCPU_hours": 0.27, "longest_run": "Our DFT code, PBEsol relaxation (8 atoms, 200 k-points, 4 steps): 45 s on 4 vCPUs (Intel Xeon)"}, {"method": "PBEsol", "program": "VASP 6.6.1", "values": {"formation energy": -0.147}, "volume_above_measured_percent": 0.0}, {"method": "revPBE", "program": "our DFT code", "values": {"formation energy": -0.174}, "volume_above_measured_percent": 7.4, "vCPU_hours": 0.26, "longest_run": "Our DFT code, revPBE relaxation (8 atoms, 200 k-points, 5 steps): 49 s on 4 vCPUs (Intel Xeon)"}, {"method": "RPBE", "program": "our DFT code", "values": {"formation energy": -0.171}, "volume_above_measured_percent": 8.4, "vCPU_hours": 0.28, "longest_run": "Our DFT code, RPBE relaxation (8 atoms, 200 k-points, 5 steps): 54 s on 4 vCPUs (Intel Xeon)"}], "GGAs with dispersion forces": [{"method": "BEEF-vdW", "program": "VASP 6.6.1", "values": {"formation energy": -0.194}, "volume_above_measured_percent": 7.3}, {"method": "optB86b-vdW", "program": "VASP 6.6.1", "values": {"formation energy": -0.165}, "volume_above_measured_percent": 2.2}, {"method": "optB88-vdW", "program": "VASP 6.6.1", "values": {"formation energy": -0.193}, "volume_above_measured_percent": 4.2}, {"method": "PBE+D3", "program": "our DFT code", "values": {"formation energy": -0.126}, "volume_above_measured_percent": 0.7, "vCPU_hours": 0.25, "longest_run": "Our DFT code, PBE+D3 relaxation (8 atoms, 200 k-points, 4 steps): 33 s on 4 vCPUs (Intel Xeon)"}, {"method": "rev-vdW-DF2", "program": "VASP 6.6.1", "values": {"formation energy": -0.177}, "volume_above_measured_percent": 3.0}, {"method": "revPBE+D3", "program": "our DFT code", "values": {"formation energy": -0.073}, "volume_above_measured_percent": -0.9, "vCPU_hours": 0.18, "longest_run": "Our DFT code, revPBE+D3 relaxation (8 atoms, 200 k-points, 4 steps): 43 s on 4 vCPUs (Intel Xeon)"}, {"method": "rVV10", "program": "VASP 6.6.1", "values": {"formation energy": -0.173}, "volume_above_measured_percent": 6.8}, {"method": "vdW-DF-cx", "program": "VASP 6.6.1", "values": {"formation energy": -0.139}, "volume_above_measured_percent": 0.6}, {"method": "vdW-DF2", "program": "VASP 6.6.1", "values": {"formation energy": -0.203}, "volume_above_measured_percent": 15.2}, {"method": "vdW-DF3-opt2", "program": "VASP 6.6.1", "values": {"formation energy": -0.17}, "volume_above_measured_percent": 2.4}], "meta-GGAs": [{"method": "LAK", "program": "VASP 6.6.1", "values": {"formation energy": -0.274}, "volume_above_measured_percent": 6.9}, {"method": "MS2", "program": "VASP 6.6.1", "values": {"formation energy": -0.166}, "volume_above_measured_percent": -0.4}, {"method": "OFR2", "program": "VASP 6.6.1", "notes": ["In our tests this functional took one or more elements, which it isn't run on, to energies that seem too low by over 0.1 eV per atom. A compound could do the same."], "values": {"formation energy": -0.219}, "volume_above_measured_percent": -1.0}, {"method": "r²SCAN", "program": "our DFT code", "values": {"formation energy": -0.261, "cohesive energy": 2.88}, "volume_above_measured_percent": 1.0, "vCPU_hours": 0.23, "longest_run": "Our DFT code, r²SCAN relaxation (8 atoms, 5×5×5 k-mesh, 4 steps): 44 s on 4 vCPUs (Intel Xeon)"}, {"method": "r²SCAN", "program": "VASP 6.6.1", "values": {"formation energy": -0.262, "cohesive energy": 2.86}, "volume_above_measured_percent": 1.1}, {"method": "r²SCAN", "program": "ABINIT 10.8.3", "values": {"formation energy": -0.26}, "volume_above_measured_percent": 1.0}, {"method": "r²SCAN+D3", "program": "our DFT code", "values": {"formation energy": -0.249}, "volume_above_measured_percent": -0.6, "vCPU_hours": 0.17, "longest_run": "Our DFT code, r²SCAN+D3 relaxation (8 atoms, 5×5×5 k-mesh, 5 steps): 51 s on 4 vCPUs (Intel Xeon)"}, {"method": "r²SCAN+D4", "program": "our DFT code", "values": {"formation energy": -0.258}, "volume_above_measured_percent": -0.1, "vCPU_hours": 0.21, "longest_run": "Our DFT code, r²SCAN+D4 relaxation (8 atoms, 5×5×5 k-mesh, 4 steps): 43 s on 4 vCPUs (Intel Xeon)"}, {"method": "r²SCAN+rVV10", "program": "our DFT code", "values": {"formation energy": -0.249, "cohesive energy": 3.07}, "volume_above_measured_percent": -0.3, "vCPU_hours": 0.26, "longest_run": "Our DFT code, r²SCAN+rVV10 relaxation (8 atoms, 5×5×5 k-mesh, 4 steps): 44 s on 4 vCPUs (AMD EPYC)"}, {"method": "SCAN", "program": "VASP 6.6.1", "values": {"formation energy": -0.203}, "volume_above_measured_percent": 0.3}, {"method": "r²SCAN+rVV10, corrected for spin–orbit coupling", "program": "our DFT code", "structure_from": "r²SCAN+rVV10", "spin_orbit_shift_from": {"formation energy": "r²SCAN+rVV10+SOC in our DFT code"}, "values": {"formation energy": -0.247}, "vCPU_hours": 0.28, "longest_run": "Our DFT code, r²SCAN+rVV10+SOC single point with band energies (8 atoms, 75 k-points, with a search for the band edges over many further k-points): 47 s on 16 vCPUs (AMD EPYC)"}, {"method": "r²SCAN, corrected for spin–orbit coupling", "program": "our DFT code", "structure_from": "r²SCAN", "spin_orbit_shift_from": {"formation energy": "r²SCAN+SOC in our DFT code"}, "values": {"formation energy": -0.26}, "vCPU_hours": 0.45, "longest_run": "Our DFT code, r²SCAN+SOC single point with band energies (8 atoms, 75 k-points, with a search for the band edges over many further k-points): 88 s on 16 vCPUs (Intel Xeon)"}], "hybrid functionals": [{"method": "B3LYP", "program": "our DFT code", "values": {"formation energy": -0.264}, "volume_above_measured_percent": 6.9, "vCPU_hours": 4.6, "longest_run": "Our DFT code, B3LYP relaxation (8 atoms, 75 k-points, 5 steps): 7.6 min on 16 vCPUs (Intel Xeon)"}, {"method": "HSE06", "program": "our DFT code", "values": {"formation energy": -0.255}, "volume_above_measured_percent": 1.9, "vCPU_hours": 2.1, "longest_run": "Our DFT code, HSE06 relaxation (8 atoms, 75 k-points, 4 steps): 6.1 min on 16 vCPUs (Intel Xeon)"}, {"method": "HSE06", "program": "VASP 6.6.1", "values": {"formation energy": -0.256}, "volume_above_measured_percent": 1.9}, {"method": "HSE06+D3", "program": "our DFT code", "values": {"formation energy": -0.216}, "volume_above_measured_percent": -2.4, "vCPU_hours": 2.6, "longest_run": "Our DFT code, HSE06+D3 relaxation (8 atoms, 75 k-points, 4 steps): 7.1 min on 16 vCPUs (Intel Xeon)"}, {"method": "HSEsol", "program": "our DFT code", "values": {"formation energy": -0.25}, "volume_above_measured_percent": -1.2, "vCPU_hours": 1.1, "longest_run": "Our DFT code, HSEsol relaxation (8 atoms, 75 k-points, 4 steps): 2.4 min on 16 vCPUs (Intel Xeon)"}, {"method": "PBE0", "program": "our DFT code", "values": {"formation energy": -0.259}, "volume_above_measured_percent": 1.5, "vCPU_hours": 1.1, "longest_run": "Our DFT code, PBE0 relaxation (8 atoms, 75 k-points, 4 steps): 2.9 min on 16 vCPUs (Intel Xeon)"}, {"method": "r²SCAN0", "program": "our DFT code", "values": {"formation energy": -0.305}, "volume_above_measured_percent": -0.3, "vCPU_hours": 2.7, "longest_run": "Our DFT code, r²SCAN0 relaxation (8 atoms, 75 k-points, 4 steps): 6.8 min on 16 vCPUs (Intel Xeon)"}, {"method": "r²SCANh", "program": "our DFT code", "values": {"formation energy": -0.278}, "volume_above_measured_percent": 0.4, "vCPU_hours": 2.1, "longest_run": "Our DFT code, r²SCANh relaxation (8 atoms, 75 k-points, 4 steps): 5.6 min on 16 vCPUs (Intel Xeon)"}, {"method": "HSE06, corrected for spin–orbit coupling", "program": "our DFT code", "structure_from": "HSE06", "spin_orbit_shift_from": {"formation energy": "r²SCAN+SOC in our DFT code"}, "values": {"formation energy": -0.253}, "vCPU_hours": 4.6, "longest_run": "Our DFT code, HSE06+SOC single point with band energies (8 atoms, 75 k-points, bands at 3 k-points): 5.6 min on 32 vCPUs (AMD EPYC)"}]}, "without_a_value": [{"methods": ["revTPSS in VASP"], "why": "Our set-up doesn't run it."}, {"methods": ["r²SCAN-L in VASP"], "why": "Our set-up doesn't run it."}], "notes_on_the_results": {"notes_on_several_methods": [{"methods": ["r²SCAN", "r²SCAN, corrected for spin–orbit coupling"], "note": "Its formation energy is from hcp Zn (space group P6_3/mmc), grey Sn (space group Fd-3m) and black As (space group Cmce, not its usual form)."}]}}